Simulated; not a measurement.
{"formula": "Li4NiFeO6", "space_group": "C2", "property": "magnetic ground state among collinear orders", "method": {"name": "r²SCAN+U (U = 2.4 eV on Ni and 2.5 eV on Fe)", "program": "dft", "known_error": "On oxides and halides with a U in our tests, it told rightly whether a magnet has a net moment or is an antiferromagnet in 158 of 184, missed measured ordered moments by 0.3 μB on average, and gave an order to 10 of 11 that really have none. Its competing phases and elements may have used any of our builds. Put on one zero, their energies agreed within 0.13 meV per atom in nine of ten, but about one magnetic run in fifty ended in another state."}, "notes": ["The moments are spins alone, and a site's is that within a sphere whose radius is about 0.4 of its atom's shortest bond.", "In our tests on oxides, the gap in r²SCAN with a U missed measured ones by 0.5 eV on average, and was about as often too wide as too narrow."], "caution": "Some of these results are doubtful; see the notes after them.", "values": {"magnetic_order": "antiferromagnetic", "kind_of_order_is_decided_in_this_method": true, "net_moment_μB_per_formula_unit": 0.0, "site_moments_μB": {"Ni": [0.04, -0.04], "Fe": [1.83, -1.83]}, "list_of_orders": [{"order": "the ground state's order (spins opposed in none of the Fe–Fe pairs at 4.87 Å, all at 4.96 Å and all at 5.67 Å)", "energy_meV_per_magnetic_atom": -0.6}, {"order": "parallel spins", "energy_meV_per_magnetic_atom": 0}, {"order": "spins opposed in 1/3 of the Fe–Fe pairs at 4.87 Å, half at 4.96 Å and none at 5.67 Å", "energy_meV_per_magnetic_atom": 1.0}, {"order": "spins opposed in 2/3 of the Fe–Fe pairs at 4.87 Å, all at 4.96 Å and all at 5.67 Å", "energy_meV_per_magnetic_atom": 1.2}]}, "structure": {"cell": {"a": 4.87, "b": 8.421, "c": 4.958, "beta": 109.47}, "sites": [["Li", "2a", 0, 0, 0], ["Li", "2a", 0, 0.3244, 0], ["Li", "2a", 0, 0.6658, 0], ["Li", "2b", 0, 0.1613, 0.5], ["Ni", "2b", 0, 0.8303, 0.5], ["Fe", "2b", 0, 0.4952, 0.5], ["O", "4c", 0.2174, 0.6633, 0.7249], ["O", "4c", 0.2482, 0.4824, 0.2756], ["O", "4c", 0.246, 0.8419, 0.2793]], "relaxed_in": "r²SCAN+U (U = 2.4 eV on Ni and 2.5 eV on Fe)", "starting_structure": "a calculated one from the Open Quantum Materials Database"}, "ground_state": {"method": "r²SCAN+U", "program": "dft", "energy_above_hull_meV_per_atom": 14}, "notes_on_the_results": {"notes": ["By their coarse meshes of k-points, the list's energies can be several meV off.", "Spins are parallel out to 4.87 Å, and opposed in all of the Fe–Fe pairs at 4.96 Å and in all at 5.67 Å. The spins form alternating (001) layers, 4.7 Å apart.", "This is the lowest state found from 12 collinear starts. The list's distances and energies, per Fe, are from rougher runs with fewer k-points, on the structure relaxed from parallel spins. With the full k-points, and relaxed only where that promised a gain, this state lies 0.6 meV per Fe below parallel spins. Relaxing this order promised next to no gain, so its structure is the one to which the parallel start relaxed. The list leaves out further states, from +1.4 up.", "The electrons with a U may settle in several states, and this is the lowest that a search found in this cell. A run that starts from free atoms' orbitals, with high parallel spins, ends instead in a metal with moments of 3.4 μB. That lies 5 meV per atom above the lowest state that a search of the orbitals finds, with both on a starting guess that a learned potential had relaxed and DFT hadn't."]}}